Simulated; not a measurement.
{"material": "amorphous Be₀.₈Y₀.₂O₁.₁ on GaAs", "family": "amorphous insulators on silicon, germanium and other cubic channels", "design": {"channel": "GaAs", "host": "Be", "guest": "Y", "share": 0.2, "nitrogen": 0}, "what": "one periodic stack of amorphous Be₀.₈Y₀.₂O₁.₁ and GaAs(001), with two interfaces", "formula": "Be64Ga48Y16As40O100", "method": "A stack is periodic, with two abrupt interfaces on GaAs(001), and has no native oxide, interlayer, hydrogen or fixed charge. Both of the channel's faces end in Ga. The insulator has just enough extra anions to take the electrons of the faces' cut bonds. The insulator was melted and quenched between the faces by the learned potential PET-MAD, with every mass set to 25 u, under restraints that keep the channel whole, its back bonds free of anions, the anions apart and the film unpolarised. Then r²SCAN relaxed it for up to about eight steps at one k-point, with the channel's inner planes held, and lined up the two sides by the potentials at their atoms. The insulator's edges are medians over 6 cells of the glass alone, which PET-MAD quenched and r²SCAN relaxed. They are from PBE0 with 1/ε∞ of exact exchange, in one snapshot of PET-MAD's zero-point and 300 K vibrations. The channel's edges are HSE06's at r²SCAN's lattice, with the valence edge raised as spin–orbit coupling raises r²SCAN's. The code is our DFT code, but for the channel's lattice and spin–orbit shift and the glass's ε∞, which are VASP's.", "check_against_measurements": {"summary": "This method failed its check, against internal photoemission from one group on 12 channels and photoemission from seven groups on silicon. Between channels, a change in the insulator's conduction edge over the channel's valence edge was 0.68 eV off (root mean square), where 0.5 was allowed and predicting no change gives 0.70. A change of insulator was 0.69 eV off for electrons, against 0.64, and 0.87 for holes, against 0.92. Without silica, both were about twice as far off as predicting no change. Against internal photoemission, the conduction edges of insulators other than silica lay 0.5 eV too low on silicon, on average, and 0.5 eV too high on germanium. Barriers for holes were 0.7 eV too high on average, and Al₂O₃'s and HfO₂'s on silicon 0.9 to 2.3 eV too high. Nine of the alloy channels weren't compared, SiGe among them. The channel's gap, which the barrier for electrons subtracts, is unchecked, as are the density, the permittivity and the bonds.", "properties": {}}, "caveats": ["The potential feels no long-range field, and it sets where the ions near the interface end up, and so the interface's dipole. Melting eight pairs again in r²SCAN moved their mean barriers by up to 0.7 eV, and the standard errors leave that out.", "A stack has a gap if r²SCAN gives it over 0.3 eV at its one k-point. The others are averaged in, and the mean is unsound if they are the majority.", "By our own rule, a cell is partly crystallised if its cations' strongest Bragg peak is over half a perfect crystal's. Glassy ones have 0.15 to 0.4 of it, and some lie between.", "The hybrid's gaps of these glasses can miss those of real films by about 2 eV either way. Silica's is 9.9 eV against a measured 8.9 (Afanas'ev and Stesmans, 2000)."], "this_stack": {"electron_barrier_ev": 2.987, "hole_barrier_ev": 3.006, "r2scan_gap_at_one_k_point_ev": 1.76}, "mean_of_all_stacks": {"electron_barrier_ev": 2.821, "hole_barrier_ev": 3.172, "percent_with_a_gap": 100.0}, "partly_crystallised": false, "strongest_bragg_peak_of_the_cations": 0.126, "mean_atom_of_the_channel_faces": {"bonds_to_insulator_anions": 1.938, "bonds_to_insulator_cations": 0.0, "bonds_along_the_face": 0.0, "share_with_under_four_bonds": 0.062}, "largest_force_left_ev_angstrom": 0.038, "quench_ps": 15.3, "structure_from_learned_potential": {"lattice_angstrom": [[11.336, 0.0, 0.0], [0.0, 11.336, 0.0], [0.0, 0.0, 31.63]], "sites_fractional": [["Ga", 0.0435, 0.0621, 0.4582], ["Ga", 0.2598, 0.2557, 0.4356], ["Ga", 0.045, 0.536, 0.4477], ["Ga", 0.2532, 0.7606, 0.4408], ["Ga", 0.4723, 0.978, 0.4515], ["Ga", 0.7627, 0.2708, 0.4467], ["Ga", 0.4507, 0.463, 0.4548], ["Ga", 0.7629, 0.7613, 0.454], ["As", 0.1259, 0.3853, 0.3994], ["As", 0.3851, 0.1181, 0.4002], ["As", 0.1188, 0.8965, 0.4071], ["As", 0.3797, 0.6212, 0.4034], ["As", 0.6183, 0.384, 0.4076], ["As", 0.8861, 0.134, 0.4073], ["As", 0.6263, 0.8763, 0.4085], ["As", 0.8846, 0.635, 0.4069], ["Ga", 0.0011, 0.2558, 0.3575], ["Ga", 0.2503, 0.0007, 0.3581], ["Ga", 0.0019, 0.7591, 0.3601], ["Ga", 0.2548, 0.505, 0.3567], ["Ga", 0.507, 0.2525, 0.3586], ["Ga", 0.7515, 0.0021, 0.3613], ["Ga", 0.5047, 0.7507, 0.36], ["Ga", 0.7535, 0.5064, 0.3611], ["As", 0.125, 0.125, 0.3136], ["As", 0.375, 0.375, 0.3136], ["As", 0.125, 0.625, 0.3136], ["As", 0.375, 0.875, 0.3136], ["As", 0.625, 0.125, 0.3136], ["As", 0.875, 0.375, 0.3136], ["As", 0.625, 0.625, 0.3136], ["As", 0.875, 0.875, 0.3136], ["Ga", 0.0, 0.0, 0.2688], ["Ga", 0.25, 0.25, 0.2688], ["Ga", 0.0, 0.5, 0.2688], ["Ga", 0.25, 0.75, 0.2688], ["Ga", 0.5, 0.0, 0.2688], ["Ga", 0.75, 0.25, 0.2688], ["Ga", 0.5, 0.5, 0.2688], ["Ga", 0.75, 0.75, 0.2688], ["As", 0.125, 0.375, 0.224], ["As", 0.375, 0.125, 0.224], ["As", 0.125, 0.875, 0.224], ["As", 0.375, 0.625, 0.224], ["As", 0.625, 0.375, 0.224], ["As", 0.875, 0.125, 0.224], ["As", 0.625, 0.875, 0.224], ["As", 0.875, 0.625, 0.224], ["Ga", 0.0, 0.25, 0.1792], ["Ga", 0.25, 0.0, 0.1792], ["Ga", 0.0, 0.75, 0.1792], ["Ga", 0.25, 0.5, 0.1792], ["Ga", 0.5, 0.25, 0.1792], ["Ga", 0.75, 0.0, 0.1792], ["Ga", 0.5, 0.75, 0.1792], ["Ga", 0.75, 0.5, 0.1792], ["As", 0.125, 0.125, 0.1344], ["As", 0.375, 0.375, 0.1344], ["As", 0.125, 0.625, 0.1344], ["As", 0.375, 0.875, 0.1344], ["As", 0.625, 0.125, 0.1344], ["As", 0.875, 0.375, 0.1344], ["As", 0.625, 0.625, 0.1344], ["As", 0.875, 0.875, 0.1344], ["Ga", 0.0041, 0.9944, 0.0904], ["Ga", 0.2578, 0.2451, 0.0873], ["Ga", 0.0084, 0.4945, 0.0878], ["Ga", 0.2504, 0.7475, 0.0869], ["Ga", 0.4998, 0.0006, 0.0873], ["Ga", 0.7551, 0.2471, 0.0917], ["Ga", 0.4926, 0.5098, 0.0902], ["Ga", 0.7491, 0.752, 0.0913], ["As", 0.1401, 0.368, 0.0386], ["As", 0.3882, 0.1286, 0.0375], ["As", 0.1229, 0.8728, 0.0426], ["As", 0.3792, 0.6305, 0.0388], ["As", 0.6363, 0.389, 0.0538], ["As", 0.8807, 0.1217, 0.0476], ["As", 0.6302, 0.8743, 0.0441], ["As", 0.8818, 0.6361, 0.047], ["Ga", 0.0236, 0.2117, 0.0003], ["Ga", 0.2402, 0.0038, 0.9978], ["Ga", 0.9685, 0.7768, 0.997], ["Ga", 0.3003, 0.4686, 0.993], ["Ga", 0.5269, 0.2845, 0.0025], ["Ga", 0.7711, 0.9884, 0.0025], ["Ga", 0.5333, 0.7404, 0.9946], ["Ga", 0.7355, 0.5329, 0.0078], ["Be", 0.2393, 0.3221, 0.8011], ["Be", 0.8071, 0.9678, 0.7641], ["O", 0.3647, 0.2635, 0.8099], ["O", 0.6705, 0.7195, 0.735], ["O", 0.8531, 0.2376, 0.8573], ["O", 0.4476, 0.366, 0.5649], ["O", 0.1274, 0.1075, 0.9716], ["Be", 0.2142, 0.2189, 0.5167], ["Y", 0.8462, 0.6535, 0.7555], ["Be", 0.7882, 0.3485, 0.7386], ["Be", 0.2702, 0.6053, 0.918], ["O", 0.4, 0.417, 0.6742], ["O", 0.7212, 0.0391, 0.9499], ["Be", 0.5956, 0.9424, 0.6348], ["O", 0.155, 0.5298, 0.5423], ["Be", 0.8678, 0.4923, 0.68], ["O", 0.6754, 0.9709, 0.7538], ["Be", 0.927, 0.1417, 0.8826], ["Be", 0.7266, 0.2907, 0.8715], ["O", 0.1181, 0.9459, 0.9077], ["Be", 0.1248, 0.734, 0.7064], ["O", 0.9967, 0.2705, 0.6328], ["Be", 0.361, 0.1472, 0.8359], ["Be", 0.3844, 0.8165, 0.5159], ["O", 0.6767, 0.4079, 0.5642], ["O", 0.3467, 0.3508, 0.4696], ["Be", 0.9976, 0.9191, 0.8866], ["O", 0.942, 0.4175, 0.571], ["O", 0.7834, 0.6379, 0.5789], ["O", 0.0575, 0.1726, 0.8935], ["O", 0.4401, 0.5785, 0.7376], ["Be", 0.6249, 0.077, 0.7777], ["O", 0.5603, 0.8523, 0.859], ["Be", 0.7949, 0.334, 0.9644], ["Be", 0.2802, 0.362, 0.6497], ["Be", 0.3846, 0.0524, 0.5349], ["Be", 0.2866, 0.8148, 0.571], ["Be", 0.9419, 0.1946, 0.76], ["Be", 0.9931, 0.967, 0.7721], ["Be", 0.4338, 0.9036, 0.603], ["O", 0.8231, 0.8639, 0.4932], ["O", 0.4805, 0.1868, 0.6837], ["O", 0.9716, 0.5106, 0.8843], ["Be", 0.8875, 0.3402, 0.6099], ["Y", 0.1203, 0.7455, 0.8234], ["O", 0.6958, 0.2791, 0.7092], ["Be", 0.1712, 0.9118, 0.7535], ["Be", 0.9635, 0.8863, 0.7074], ["Be", 0.4082, 0.8695, 0.9312], ["O", 0.5569, 0.5555, 0.8136], ["O", 0.9587, 0.0585, 0.5077], ["O", 0.2066, 0.6304, 0.69], ["Y", 0.4089, 0.007, 0.72], ["Be", 0.5649, 0.6514, 0.5058], ["O", 0.6701, 0.2669, 0.9675], ["O", 0.8941, 0.0743, 0.7797], ["O", 0.5013, 0.047, 0.5047], ["O", 0.2877, 0.657, 0.8172], ["O", 0.4948, 0.5901, 0.5872], ["O", 0.6838, 0.1315, 0.8158], ["Y", 0.6655, 0.5351, 0.6216], ["O", 0.0457, 0.0365, 0.611], ["Y", 0.8136, 0.4994, 0.5271], ["O", 0.8381, 0.4716, 0.7289], ["Be", 0.4911, 0.7318, 0.5789], ["Be", 0.5118, 0.5067, 0.774], ["O", 0.2784, 0.9886, 0.7702], ["Be", 0.5722, 0.3219, 0.5819], ["O", 0.4963, 0.534, 0.5044], ["Be", 0.3642, 0.2642, 0.575], ["O", 0.8031, 0.4008, 0.6468], ["O", 0.884, 0.8988, 0.9749], ["O", 0.8971, 0.0099, 0.8923], ["O", 0.5584, 0.6496, 0.6707], ["O", 0.4618, 0.998, 0.6376], ["Y", 0.8304, 0.6604, 0.8883], ["Y", 0.4538, 0.6887, 0.8506], ["Be", 0.1029, 0.0748, 0.9235], ["O", 0.3995, 0.5835, 0.9059], ["O", 0.0673, 0.971, 0.7273], ["Be", 0.1387, 0.2031, 0.8563], ["O", 0.0495, 0.2252, 0.7354], ["Be", 0.4419, 0.4468, 0.7178], ["Be", 0.5985, 0.1253, 0.8536], ["Be", 0.6734, 0.5333, 0.8394], ["O", 0.6344, 0.6408, 0.8857], ["Y", 0.9341, 0.6909, 0.6255], ["Y", 0.5648, 0.491, 0.9232], ["O", 0.1964, 0.7214, 0.9052], ["O", 0.7039, 0.0327, 0.6258], ["Y", 0.0918, 0.1148, 0.6745], ["O", 0.2754, 0.0694, 0.6768], ["Be", 0.7239, 0.1145, 0.5869], ["O", 0.3649, 0.7752, 0.6081], ["O", 0.5239, 0.1513, 0.7585], ["O", 0.613, 0.6047, 0.9799], ["O", 0.2298, 0.4772, 0.625], ["O", 0.0097, 0.4972, 0.6656], ["O", 0.0023, 0.7608, 0.6899], ["Be", 0.4621, 0.266, 0.777], ["O", 0.6424, 0.195, 0.8917], ["O", 0.9257, 0.2938, 0.9636], ["Be", 0.0569, 0.4239, 0.5357], ["O", 0.3178, 0.1679, 0.5433], ["O", 0.7727, 0.3024, 0.5013], ["Be", 0.701, 0.3191, 0.6622], ["O", 0.9009, 0.9678, 0.6713], ["O", 0.3602, 0.9303, 0.5564], ["Be", 0.5265, 0.6955, 0.7208], ["O", 0.7932, 0.6282, 0.6691], ["O", 0.2236, 0.3872, 0.7584], ["Y", 0.0002, 0.1759, 0.5671], ["O", 0.8497, 0.2868, 0.7777], ["O", 0.6979, 0.658, 0.4944], ["O", 0.9798, 0.4698, 0.4934], ["O", 0.2327, 0.1081, 0.8437], ["O", 0.1721, 0.7739, 0.7503], ["O", 0.9883, 0.7819, 0.8761], ["Be", 0.8057, 0.9437, 0.9238], ["O", 0.1563, 0.6466, 0.4685], ["Be", 0.1915, 0.6362, 0.5165], ["Y", 0.2371, 0.5802, 0.7579], ["O", 0.991, 0.6758, 0.9505], ["Y", 0.7289, 0.8182, 0.5561], ["O", 0.3531, 0.2476, 0.6244], ["Y", 0.0106, 0.4729, 0.9463], ["O", 0.1213, 0.2957, 0.5368], ["O", 0.0397, 0.592, 0.7899], ["Be", 0.6237, 0.7965, 0.9], ["Be", 0.1314, 0.565, 0.6538], ["Be", 0.4659, 0.2987, 0.6535], ["Be", 0.9464, 0.9547, 0.6228], ["Be", 0.4618, 0.9423, 0.8622], ["O", 0.6765, 0.8663, 0.6754], ["Be", 0.2328, 0.8681, 0.9117], ["O", 0.2675, 0.7415, 0.5318], ["O", 0.434, 0.3887, 0.9716], ["O", 0.754, 0.8247, 0.9095], ["O", 0.3645, 0.8616, 0.4691], ["Be", 0.2035, 0.0172, 0.8097], ["O", 0.8006, 0.5818, 0.821], ["O", 0.4864, 0.8309, 0.7254], ["Be", 0.7285, 0.2802, 0.5488], ["O", 0.2058, 0.5139, 0.948], ["O", 0.7331, 0.0251, 0.5392], ["O", 0.502, 0.3796, 0.7542], ["O", 0.3557, 0.8798, 0.8848], ["O", 0.1757, 0.1536, 0.4729], ["Be", 0.6106, 0.0867, 0.5305], ["O", 0.882, 0.8584, 0.5975], ["Be", 0.5734, 0.2175, 0.7166], ["O", 0.6837, 0.4181, 0.8695], ["Be", 0.1486, 0.3146, 0.727], ["Be", 0.6745, 0.1582, 0.9363], ["O", 0.5706, 0.8434, 0.5974], ["O", 0.4708, 0.0744, 0.8493], ["O", 0.523, 0.81, 0.942], ["O", 0.1156, 0.6522, 0.6134], ["O", 0.0899, 0.9377, 0.8074], ["Be", 0.0639, 0.7282, 0.9135], ["O", 0.1292, 0.317, 0.8301], ["O", 0.7941, 0.4703, 0.957], ["O", 0.3008, 0.9025, 0.9582], ["Be", 0.842, 0.9899, 0.5099], ["Be", 0.3834, 0.1193, 0.6494], ["Be", 0.1678, 0.5483, 0.5887], ["O", 0.893, 0.8638, 0.7567], ["Y", 0.3747, 0.614, 0.648], ["Be", 0.8116, 0.1815, 0.8115], ["Be", 0.6848, 0.7155, 0.6829], ["O", 0.5083, 0.7574, 0.5282], ["O", 0.6132, 0.1916, 0.5621], ["O", 0.8173, 0.2223, 0.5836], ["Be", 0.7695, 0.9596, 0.6596], ["O", 0.589, 0.3362, 0.6339], ["Be", 0.6274, 0.8585, 0.7263], ["Be", 0.0584, 0.3686, 0.6564], ["O", 0.1736, 0.3194, 0.679], ["Y", 0.961, 0.4303, 0.8226], ["Be", 0.4736, 0.4913, 0.5513]]}, "structure_after_r2scan": {"lattice_angstrom": [[11.336, 0.0, 0.0], [0.0, 11.336, 0.0], [0.0, 0.0, 31.63]], "sites_fractional": [["Ga", 0.0349, 0.0559, 0.4576], ["Ga", 0.2555, 0.2484, 0.4352], ["Ga", 0.0354, 0.5268, 0.4472], ["Ga", 0.2459, 0.7515, 0.4409], ["Ga", 0.4657, 0.9697, 0.4507], ["Ga", 0.7572, 0.2629, 0.4462], ["Ga", 0.4483, 0.4551, 0.4532], ["Ga", 0.7574, 0.7521, 0.4533], ["As", 0.1231, 0.3802, 0.3994], ["As", 0.3822, 0.1128, 0.3998], ["As", 0.1151, 0.891, 0.4072], ["As", 0.377, 0.6172, 0.4036], ["As", 0.6164, 0.3797, 0.4068], ["As", 0.8822, 0.1302, 0.4064], ["As", 0.623, 0.8715, 0.4084], ["As", 0.8809, 0.6311, 0.4059], ["Ga", 0.9989, 0.2533, 0.3573], ["Ga", 0.2464, 0.9964, 0.3581], ["Ga", 0.0006, 0.7565, 0.3599], ["Ga", 0.2519, 0.5018, 0.357], ["Ga", 0.5039, 0.249, 0.3585], ["Ga", 0.7484, 0.9986, 0.3612], ["Ga", 0.5013, 0.7477, 0.36], ["Ga", 0.7514, 0.5036, 0.3608], ["As", 0.125, 0.125, 0.3136], ["As", 0.375, 0.375, 0.3136], ["As", 0.125, 0.625, 0.3136], ["As", 0.375, 0.875, 0.3136], ["As", 0.625, 0.125, 0.3136], ["As", 0.875, 0.375, 0.3136], ["As", 0.625, 0.625, 0.3136], ["As", 0.875, 0.875, 0.3136], ["Ga", 0.0, 0.0, 0.2688], ["Ga", 0.25, 0.25, 0.2688], ["Ga", 0.0, 0.5, 0.2688], ["Ga", 0.25, 0.75, 0.2688], ["Ga", 0.5, 0.0, 0.2688], ["Ga", 0.75, 0.25, 0.2688], ["Ga", 0.5, 0.5, 0.2688], ["Ga", 0.75, 0.75, 0.2688], ["As", 0.125, 0.375, 0.224], ["As", 0.375, 0.125, 0.224], ["As", 0.125, 0.875, 0.224], ["As", 0.375, 0.625, 0.224], ["As", 0.625, 0.375, 0.224], ["As", 0.875, 0.125, 0.224], ["As", 0.625, 0.875, 0.224], ["As", 0.875, 0.625, 0.224], ["Ga", 0.0, 0.25, 0.1792], ["Ga", 0.25, 0.0, 0.1792], ["Ga", 0.0, 0.75, 0.1792], ["Ga", 0.25, 0.5, 0.1792], ["Ga", 0.5, 0.25, 0.1792], ["Ga", 0.75, 0.0, 0.1792], ["Ga", 0.5, 0.75, 0.1792], ["Ga", 0.75, 0.5, 0.1792], ["As", 0.125, 0.125, 0.1344], ["As", 0.375, 0.375, 0.1344], ["As", 0.125, 0.625, 0.1344], ["As", 0.375, 0.875, 0.1344], ["As", 0.625, 0.125, 0.1344], ["As", 0.875, 0.375, 0.1344], ["As", 0.625, 0.625, 0.1344], ["As", 0.875, 0.875, 0.1344], ["Ga", 0.0023, 0.995, 0.0903], ["Ga", 0.2569, 0.2438, 0.0872], ["Ga", 0.007, 0.4939, 0.0878], ["Ga", 0.2488, 0.748, 0.0869], ["Ga", 0.4983, 0.0003, 0.0873], ["Ga", 0.754, 0.2479, 0.0916], ["Ga", 0.492, 0.5097, 0.09], ["Ga", 0.7473, 0.7526, 0.0913], ["As", 0.1334, 0.3635, 0.039], ["As", 0.3832, 0.1248, 0.0367], ["As", 0.1164, 0.8691, 0.0426], ["As", 0.3739, 0.6272, 0.0388], ["As", 0.633, 0.3866, 0.0529], ["As", 0.8748, 0.1189, 0.0474], ["As", 0.6244, 0.8706, 0.0438], ["As", 0.8767, 0.6323, 0.0471], ["Ga", 0.0149, 0.2084, 0.9997], ["Ga", 0.2304, 0.0005, 0.9975], ["Ga", 0.9603, 0.7727, 0.9968], ["Ga", 0.2894, 0.4647, 0.994], ["Ga", 0.5187, 0.2816, 0.0026], ["Ga", 0.7649, 0.9845, 0.0027], ["Ga", 0.5245, 0.7364, 0.9943], ["Ga", 0.729, 0.5313, 0.0069], ["Be", 0.2208, 0.3093, 0.8008], ["Be", 0.7895, 0.9546, 0.7634], ["O", 0.3462, 0.2512, 0.8096], ["O", 0.653, 0.7054, 0.7345], ["O", 0.8343, 0.2272, 0.8571], ["O", 0.4344, 0.3531, 0.564], ["O", 0.1173, 0.1025, 0.9708], ["Be", 0.2014, 0.2053, 0.5159], ["Y", 0.8283, 0.6395, 0.7565], ["Be", 0.7706, 0.3349, 0.7384], ["Be", 0.2559, 0.6005, 0.9187], ["O", 0.3843, 0.4036, 0.6736], ["O", 0.7095, 0.0337, 0.9506], ["Be", 0.5811, 0.9277, 0.6343], ["O", 0.1419, 0.5173, 0.5408], ["Be", 0.852, 0.4792, 0.68], ["O", 0.6577, 0.9581, 0.7531], ["Be", 0.9087, 0.1313, 0.8822], ["Be", 0.7078, 0.2798, 0.872], ["O", 0.0991, 0.9351, 0.9082], ["Be", 0.1096, 0.7209, 0.7055], ["O", 0.982, 0.2579, 0.6325], ["Be", 0.3424, 0.1349, 0.8353], ["Be", 0.3769, 0.8063, 0.5145], ["O", 0.6631, 0.395, 0.5637], ["O", 0.3435, 0.3447, 0.4679], ["Be", 0.9793, 0.9086, 0.886], ["O", 0.9284, 0.4023, 0.5698], ["O", 0.7693, 0.6252, 0.5783], ["O", 0.0393, 0.1601, 0.8931], ["O", 0.4242, 0.5653, 0.7373], ["Be", 0.6066, 0.0642, 0.7772], ["O", 0.5444, 0.8427, 0.8587], ["Be", 0.7852, 0.3323, 0.9635], ["Be", 0.2641, 0.3479, 0.6493], ["Be", 0.3738, 0.0402, 0.5338], ["Be", 0.2752, 0.802, 0.5688], ["Be", 0.9247, 0.1815, 0.7599], ["Be", 0.9753, 0.9532, 0.7716], ["Be", 0.4205, 0.8895, 0.6022], ["O", 0.8164, 0.8529, 0.4932], ["O", 0.465, 0.1733, 0.6829], ["O", 0.9611, 0.5034, 0.8839], ["Be", 0.8728, 0.327, 0.6097], ["Y", 0.1029, 0.7304, 0.8236], ["O", 0.6794, 0.2651, 0.7088], ["Be", 0.1533, 0.8976, 0.7539], ["Be", 0.9482, 0.8735, 0.7067], ["Be", 0.3928, 0.8616, 0.9307], ["O", 0.54, 0.5426, 0.8136], ["O", 0.9493, 0.0496, 0.5069], ["O", 0.1914, 0.6178, 0.6887], ["Y", 0.3916, 0.9925, 0.7196], ["Be", 0.5565, 0.6408, 0.5042], ["O", 0.6606, 0.2658, 0.9654], ["O", 0.877, 0.0603, 0.7791], ["O", 0.4906, 0.0372, 0.5042], ["O", 0.2706, 0.6433, 0.8171], ["O", 0.4813, 0.5765, 0.5863], ["O", 0.6657, 0.1189, 0.8153], ["Y", 0.6513, 0.5222, 0.621], ["O", 0.0309, 0.0243, 0.6103], ["Y", 0.7999, 0.4872, 0.5263], ["O", 0.8205, 0.4584, 0.7289], ["Be", 0.4785, 0.7177, 0.5779], ["Be", 0.4949, 0.4936, 0.7739], ["O", 0.2619, 0.974, 0.7703], ["Be", 0.5583, 0.3087, 0.5814], ["O", 0.4912, 0.5221, 0.5039], ["Be", 0.3505, 0.2517, 0.5742], ["O", 0.7881, 0.3873, 0.6466], ["O", 0.8756, 0.8939, 0.9748], ["O", 0.8786, 0.9993, 0.8912], ["O", 0.5424, 0.6347, 0.6702], ["O", 0.4467, 0.9836, 0.6368], ["Y", 0.8148, 0.6485, 0.8905], ["Y", 0.4379, 0.678, 0.8501], ["Be", 0.0867, 0.0646, 0.9238], ["O", 0.3847, 0.5769, 0.9062], ["O", 0.0511, 0.9578, 0.7272], ["Be", 0.1201, 0.1907, 0.8558], ["O", 0.0315, 0.2126, 0.735], ["Be", 0.4251, 0.4337, 0.7174], ["Be", 0.5808, 0.1127, 0.8534], ["Be", 0.6558, 0.5244, 0.8406], ["O", 0.6192, 0.6307, 0.8847], ["Y", 0.9181, 0.6794, 0.6252], ["Y", 0.5493, 0.4847, 0.9242], ["O", 0.1807, 0.7141, 0.9049], ["O", 0.6887, 0.019, 0.6256], ["Y", 0.0756, 0.1006, 0.6739], ["O", 0.2597, 0.0561, 0.6763], ["Be", 0.7097, 0.1023, 0.5872], ["O", 0.3508, 0.7609, 0.6065], ["O", 0.5057, 0.1386, 0.7581], ["O", 0.6057, 0.6018, 0.9791], ["O", 0.2128, 0.4621, 0.6242], ["O", 0.9942, 0.4833, 0.6657], ["O", 0.9885, 0.7501, 0.6885], ["Be", 0.4441, 0.2532, 0.7768], ["O", 0.6246, 0.182, 0.8915], ["O", 0.9161, 0.2904, 0.9633], ["Be", 0.0431, 0.4108, 0.5339], ["O", 0.3054, 0.155, 0.5425], ["O", 0.7603, 0.2882, 0.5013], ["Be", 0.6854, 0.3056, 0.6617], ["O", 0.8859, 0.9565, 0.6709], ["O", 0.3491, 0.9175, 0.555], ["Be", 0.5097, 0.6811, 0.7201], ["O", 0.7776, 0.6146, 0.6688], ["O", 0.2062, 0.3743, 0.758], ["Y", 0.9866, 0.1658, 0.5668], ["O", 0.8316, 0.2733, 0.7775], ["O", 0.6897, 0.6481, 0.4929], ["O", 0.9654, 0.4577, 0.4918], ["O", 0.214, 0.0956, 0.843], ["O", 0.1554, 0.7599, 0.7498], ["O", 0.9706, 0.7717, 0.8755], ["Be", 0.7888, 0.9364, 0.9235], ["O", 0.1476, 0.6359, 0.4672], ["Be", 0.1824, 0.6229, 0.5149], ["Y", 0.2207, 0.568, 0.7575], ["O", 0.977, 0.6699, 0.9503], ["Y", 0.716, 0.806, 0.5547], ["O", 0.338, 0.2341, 0.6236], ["Y", 0.0008, 0.468, 0.9465], ["O", 0.1079, 0.2831, 0.5351], ["O", 0.022, 0.5794, 0.7894], ["Be", 0.608, 0.7887, 0.8997], ["Be", 0.1152, 0.5514, 0.6529], ["Be", 0.4508, 0.2853, 0.6529], ["Be", 0.9315, 0.9427, 0.6224], ["Be", 0.4447, 0.9313, 0.8614], ["O", 0.6619, 0.8518, 0.6748], ["Be", 0.2166, 0.8607, 0.9118], ["O", 0.2586, 0.7293, 0.5292], ["O", 0.4227, 0.3843, 0.9723], ["O", 0.738, 0.8152, 0.9103], ["O", 0.3583, 0.8534, 0.468], ["Be", 0.1861, 0.0033, 0.8095], ["O", 0.7842, 0.5693, 0.8219], ["O", 0.4698, 0.817, 0.7241], ["Be", 0.7158, 0.2675, 0.5486], ["O", 0.1939, 0.5108, 0.9495], ["O", 0.7221, 0.0139, 0.5381], ["O", 0.4843, 0.3666, 0.7541], ["O", 0.339, 0.87, 0.8843], ["O", 0.1689, 0.1449, 0.4713], ["Be", 0.6003, 0.0766, 0.5295], ["O", 0.8674, 0.8466, 0.5969], ["Be", 0.5572, 0.203, 0.7161], ["O", 0.6663, 0.4075, 0.8706], ["Be", 0.1319, 0.301, 0.7268], ["Be", 0.6606, 0.1519, 0.9364], ["O", 0.5572, 0.8292, 0.5969], ["O", 0.4529, 0.0631, 0.8485], ["O", 0.5087, 0.804, 0.9414], ["O", 0.0979, 0.6364, 0.6121], ["O", 0.073, 0.9231, 0.8067], ["Be", 0.0483, 0.7224, 0.9132], ["O", 0.1102, 0.3041, 0.8296], ["O", 0.7877, 0.4696, 0.956], ["O", 0.2866, 0.8982, 0.9574], ["Be", 0.8327, 0.9796, 0.5094], ["Be", 0.3682, 0.1053, 0.6489], ["Be", 0.1506, 0.5327, 0.5876], ["O", 0.8753, 0.8504, 0.7558], ["Y", 0.3596, 0.5993, 0.6464], ["Be", 0.7924, 0.1711, 0.8115], ["Be", 0.6694, 0.7007, 0.6828], ["O", 0.4995, 0.7452, 0.5273], ["O", 0.6001, 0.1789, 0.5621], ["O", 0.8031, 0.2094, 0.5839], ["Be", 0.7546, 0.9459, 0.6593], ["O", 0.5738, 0.3233, 0.6334], ["Be", 0.6108, 0.8451, 0.7255], ["Be", 0.0434, 0.3553, 0.6566], ["O", 0.1585, 0.305, 0.6788], ["Y", 0.9429, 0.4202, 0.8231], ["Be", 0.4632, 0.478, 0.5501]]}, "definitions": "The barrier for holes is the channel's valence edge less the insulator's, and that for electrons is the insulator's conduction edge less the channel's. By our own rule, the glass's valence edge passes over one filled level for every 20 anions, which in oxides usually puts it 0.2 to 0.7 eV under the highest, and with nitrogen can put it further. Its conduction edge passes over up to as many empty levels that are spread over fewer than ten atoms.", "run_times": ["r²SCAN and HSE06 on the channel's crystal in our DFT code (8 atoms): 46 s on 16 vCPUs (Intel Xeon).", "melt, quench and vibrations of the glass with PET-MAD, 6 runs (126 atoms): 1,318 to 4,659 s each on 4 vCPUs (AMD EPYC, Intel Xeon).", "r²SCAN relaxation of the glass in our DFT code, 6 runs (126 atoms): 101 to 212 s each on 16 vCPUs (AMD EPYC, Intel Xeon).", "levels of the glass in our DFT code, once with HSE06 and twice with dielectric-dependent PBE0, 6 runs (126 atoms): 163 to 293 s each on 16 vCPUs (AMD EPYC, Intel Xeon).", "melt and quench of the insulator on the channel with PET-MAD, 10 runs (268 atoms): 746 to 2,646 s each on 16 vCPUs (AMD EPYC, Intel Xeon).", "r²SCAN relaxation of the stack in our DFT code, 10 runs (268 atoms): 151 to 415 s each on 16 vCPUs (AMD EPYC, Intel Xeon)."]}